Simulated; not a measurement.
{"formula": "PbPtO2", "space_group": "Imma", "property": "effective masses", "method": {"name": "r²SCAN without spin–orbit coupling or phonons, as the bare bands' conductivity masses, averaged over each edge's carriers at 300 K", "program": "The DFT code and BoltzTraP2 26.3.1"}, "notes": ["A carrier's mass is the harmonic mean over directions.", "The distance to the next band is the least at one k-point, among the states within 0.1 eV of the edge.", "Spin–orbit coupling on its heavy atoms can change the masses markedly.", "Coordinates of k are in the reciprocal axes of the conventional cell.", "The remaining notes are on the crystal's structure and ground state.", "The ground state's two gaps alone don't show whether spin–orbit coupling has inverted the bands.", "With spin–orbit coupling a gap in r²SCAN is usually too narrow, unless the bands are inverted, so it needn't be nearer the real one than the gap without."], "caution": "Some of these results are doubtful; see the notes after them.", "structure": {"cell": {"a": 5.424, "b": 9.566, "c": 4.753}, "sites": [["Pb", "4e", 0, 0.25, 0.4733], ["Pt", "4a", 0, 0, 0], ["O", "8g", 0.25, 0.5995, 0.25]], "relaxed_in": "r²SCAN", "starting_structure": "a calculated one from the Alexandria database"}, "values": {"electron_mass_mₑ": 0.8, "electron_masses_by_direction_mₑ": {"along a": 0.56, "along c": 0.71, "along b": 1.8}, "electron_density_of_states_mass_mₑ": 2.1, "effective_density_of_conduction_states_at_300_K_per_cm3": 7.4e+19, "conduction_bottom_at": "zone-boundary point k = (0, 1, 0)", "distance_to_the_next_conduction_band_eV": 0.43, "hole_mass_mₑ": 0.37, "hole_masses_by_direction_mₑ": {"along c": 0.32, "along a": 0.34, "along b": 0.51}, "hole_density_of_states_mass_mₑ": 0.36, "effective_density_of_valence_states_at_300_K_per_cm3": 5.3e+18, "valence_top_at": "zone-boundary point k = (0, 1, 0)", "distance_to_the_next_valence_band_eV": 1.72}, "ground_state": {"method": "r²SCAN", "program": "dft", "energy_above_hull_meV_per_atom": 10, "magnetic_order": "none"}, "notes_on_the_results": {"notes": ["Spin–orbit coupling may invert these bands, which would make these masses false.", "The gap of these bands, 0.39 eV, is well under HSE06's with spin–orbit coupling, 0.75, so their edges may be other states than the real ones, or have other shapes.", "The remaining notes are on the crystal's structure and ground state.", "In r²SCAN, a gap as narrow as this crystal's is often half the real one, or less."], "on_the_method": {"known_error": "These bands' gap is far from HSE06's, which our tests don't cover, and a light band's mass can then be off by a factor of two or more."}}, "run_times": {"this_property": ["r²SCAN single point with band energies, 2 runs (8 atoms, 200 k-points): 17 s (bands at 77 k-points) and 20 s (bands at 112 k-points) on 4 vCPUs (Intel Xeon).", "r²SCAN single point with band energies, 4 runs (8 atoms, 200 k-points): from 4 s (bands at 252 k-points) to 10 s (bands at 281 k-points) on 16 vCPUs, summing to 29 s.", "BoltzTraP2, band interpolation and Boltzmann transport (8 atoms, 3 bands, 690 irreducible k-points): 28 s on 4 vCPUs (AMD EPYC).", "Together these used 12 vCPU-minutes."]}}